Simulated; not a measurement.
{"reaction": "GeCl2(NMe2)2 → GeCl(NMe2)2 + Cl", "what": "Loss of Cl from dichlorobis(dimethylamino)germane as a radical, in the gas", "ligands": {"NMe2": "dimethylamido"}, "about": "Each species is calculated as one uncharged molecule in vacuum, in its lowest form found, whatever its form in a real solid, liquid or vapour. Molecules are chosen to fill series, and some have never been made.", "series": ["Loss of Cl from MCl2(NMe2)2 as a radical, in the gas", "Loss of X from Ge(NMe2)2X2 as a radical, in the gas", "Loss of Cl from GeCl2Z2 as a radical, in the gas", "Loss of Cl from GeClₙ(NMe2)₄₋ₙ as a radical, in the gas"], "method": {"program": "The DFT code, in Gaussian basis sets, with all electrons and scalar relativity (X2C).", "structures": "Shapes, conformers and spins were searched with the learned potential OrbMol-v2. The lowest few of each spin were then relaxed in PBE0-D3(BJ), which also gave the harmonic vibrations. That used x2c-TZVPPall on C and H, and the energies' basis on other atoms.", "energies": "Single points on those structures, each with a search for lower electronic states, in x2c-TZVPPall (quadruple zeta from K on) with added diffuse functions, and with no counterpoise correction. Open shells are unrestricted, and so is a singlet where that lowers it. Each species has the spin that is lowest in ωB97M-V, which is the main method. ωB97M(2) is a double hybrid.", "CCSD(T)": "On restricted Hartree–Fock orbitals, in x2c-TZVPPall, plus MP2's change on going to x2c-QZVPPall with added diffuse functions. Hf to Hg instead have cc-pwCVTZ-PP and cc-pwCVQZ-PP, with core potentials. The valence is correlated, with any shells just under it, and the rest is frozen. It isn't extrapolated to a complete basis.", "thermal_terms": "An ideal gas at 1 bar, of rigid rotors with PBE0-D3(BJ)'s unscaled harmonic vibrations. The entropy of modes under about 100 cm⁻¹ is damped by Grimme's formula. Only one conformer counts, so entropies and free energies of floppy molecules are rough. All the methods share these terms, and the spin–orbit shift.", "charges_and_bond_orders": "Intrinsic charges and spin populations come from the DFT code's own form of intrinsic atomic orbitals, and bond orders are Wiberg–Mayer indices in similar orbitals.", "spin_orbit_coupling": "Only degenerate radicals' first-order lowering is counted, from their PBE0 orbitals, or for a free atom from the DFT code's built-in PBE atom."}, "check_against_measurements": "On 36 measured main-group bond enthalpies (nearly all to H, halogens or alkyls, and none of them to Ga or In), ωB97M-V is off by a mean of 10 kJ/mol (3.1%), and passes the marks that were set beforehand. Its changes between like molecules are 18% off, and 40 of the 40 clear ones have the right sign. The other methods' mean errors are PBE0-D3(BJ) 4.7% on 39, r²SCAN-D4 5.4% on 39, ωB97M(2) 3.3%, CCSD(T) 3.3% on 38. Cases that the two ωB97M functionals were probably fitted to don't count for those.", "check_of_the_search": "Of 139 random reactions that were searched again, with 2.5 times the effort and other random starts, 0 of 263 species and 2 of 32 saddles came out over 4 kJ/mol lower. The largest fall in a barrier was 41 kJ/mol (13%). The reaction enthalpies moved by a mean of 0.1 kJ/mol (0.04%). That leaves out 1 whose repeat hadn't ended.", "products_less_reactants": {"enthalpy_at_298_K_kJ_per_mol": {"ωB97M-V": 396.8, "PBE0-D3(BJ)": 387.8, "r²SCAN-D4": 378.8, "ωB97M(2)": 400.8, "CCSD(T)": 398.1}, "agreement": "The 5 values agree on its sign. They span 22 kJ/mol, or 6% of ωB97M-V's.", "its_parts_kJ_per_mol": {"ωB97M-V electronic energy": 405.3, "spin–orbit shift": -3.7, "PBE0-D3(BJ) zero-point energy": -7.5, "heating to 298 K": 2.5}, "PBE0-D3(BJ)_entropy_at_298_K_J_per_mol_K": 148, "ωB97M-V_Gibbs_energy_at_1_bar_kJ_per_mol": {"298 K": 353, "500 K": 322, "700 K": 291}, "D3(BJ)_dispersion's_part_of_PBE0's_value_kJ_per_mol": 10.0}, "the_broken_bond_in_PBE0-D3(BJ)": {"ligand": "Cl", "distances_Å": {"Ge–Cl": 2.156}, "bond_order": 0.82, "relaxed_force_constant_N_per_m": 227, "ligand's_intrinsic_charge_e": -0.33, "ligand's_Bader_charge_e": -0.57, "electronic_energy_to_part_the_unrelaxed_fragments_kJ_per_mol": 408, "their_relaxation_afterwards_kJ_per_mol": {"the rest": -13, "the ligand": 0}}, "ceilings_on_the_rate": {"method": "A rough ceiling, as no path was searched: the equilibrium constant, times the rate at which the two products would rejoin if every collision of hard spheres 5 Å across did so, and at most kT/h. A barrier to rejoining, a change of spin or the need to line up makes the real rate lower, perhaps by powers of ten. It's the forward rate alone, in the high-pressure limit, so a small molecule at a reactor's pressure can be far slower, and a surface far faster. The rates aren't checked against measurements, and an error of 10 kJ/mol changes one 8-fold at 300 °C. The methods share their entropies, whose error can be tenfold too, and isn't in the spread.", "200 °C": {"log10_of_the_rate_per_s": {"ωB97M-V": -26.1, "PBE0-D3(BJ)": -25.1, "r²SCAN-D4": -24.1, "ωB97M(2)": -26.6, "CCSD(T)": -26.3}, "spread_across_methods_in_powers_of_ten": 2.4, "in_ωB97M-V": {"set_by": "the products' parting", "ΔH_kJ_per_mol": 397, "log10_of_the_prefactor_of_exp(−ΔH/RT)_per_s": 17.7}}, "300 °C": {"log10_of_the_rate_per_s": {"ωB97M-V": -18.5, "PBE0-D3(BJ)": -17.7, "r²SCAN-D4": -16.9, "ωB97M(2)": -18.9, "CCSD(T)": -18.6}, "spread_across_methods_in_powers_of_ten": 2.0, "in_ωB97M-V": {"set_by": "the products' parting", "ΔH_kJ_per_mol": 397, "log10_of_the_prefactor_of_exp(−ΔH/RT)_per_s": 17.7}}, "400 °C": {"log10_of_the_rate_per_s": {"ωB97M-V": -13.1, "PBE0-D3(BJ)": -12.4, "r²SCAN-D4": -11.7, "ωB97M(2)": -13.4, "CCSD(T)": -13.2}, "spread_across_methods_in_powers_of_ten": 1.7, "in_ωB97M-V": {"set_by": "the products' parting", "ΔH_kJ_per_mol": 397, "log10_of_the_prefactor_of_exp(−ΔH/RT)_per_s": 17.7}}}, "species": [{"species": "GeCl2(NMe2)2", "name": "dichlorobis(dimethylamino)germane", "formula": "C4H12Cl2GeN2", "spin": "singlet", "starts_relaxed": {"by the learned potential": 32, "by DFT, until clearly higher": 1}, "in_PBE0-D3(BJ)": {"bonds_to_the_centre": [{"ligand": "Cl", "count": 2, "distances_Å": {"Ge–Cl": 2.156}, "bond_order": 0.82, "relaxed_force_constant_N_per_m": 227, "ligand's_intrinsic_charge_e": -0.33}, {"ligand": "NMe2", "count": 2, "distances_Å": {"Ge–N": 1.802}, "bond_order": 0.89, "relaxed_force_constant_N_per_m": 349, "ligand's_intrinsic_charge_e": -0.26}], "angles_degrees": {"Cl–Ge–Cl": [106], "Cl–Ge–N": [108, 113], "N–Ge–N": [109]}, "centre's_charge_e": {"intrinsic": 1.17, "Bader": 2.07}, "dipole_moment_D": 2.53, "highest_filled_level_eV": -6.81, "orbital_gap_eV": 6.16, "zero_point_energy_kJ_per_mol": 441.3, "entropy_at_298_K_J_per_mol_K": 479, "strongest_harmonic_infrared_bands_[cm⁻¹,km/mol]": [[414, 97], [993, 209], [1226, 114], [2992, 284], [3058, 126]], "atoms_Å": "Ge 0.000 0.000 0.000; Cl -1.990 0.828 -0.003; Cl 1.333 1.649 -0.387; C 0.837 0.147 2.680; N 0.475 -0.723 1.581; C -0.297 -1.876 2.000; H -0.038 0.525 3.226; H 1.460 -0.408 3.388; H 1.415 0.997 2.319; H -0.556 -2.493 1.138; H -1.226 -1.598 2.517; H 0.302 -2.483 2.685; C -0.597 -1.054 -2.536; N 0.057 -1.282 -1.266; C 1.323 -1.977 -1.394; H 0.021 -0.467 -3.230; H -0.810 -2.017 -3.009; H -1.543 -0.534 -2.391; H 1.151 -2.965 -1.833; H 2.036 -1.442 -2.036; H 1.781 -2.117 -0.415"}}, {"species": "GeCl(NMe2)2", "name": "chlorobis(dimethylamido)germanium", "formula": "C4H12ClGeN2", "spin": "doublet", "⟨S²⟩_in_ωB97M-V": 0.757, "starts_relaxed": {"by the learned potential": 32, "by DFT, until clearly higher": 2}, "in_PBE0-D3(BJ)": {"bonds_to_the_centre": [{"ligand": "Cl", "count": 1, "distances_Å": {"Ge–Cl": 2.218}, "bond_order": 0.81, "relaxed_force_constant_N_per_m": 169, "ligand's_intrinsic_charge_e": -0.37}, {"ligand": "NMe2", "count": 2, "distances_Å": {"Ge–N": 1.849}, "bond_order": 1.01, "relaxed_force_constant_N_per_m": 248, "ligand's_intrinsic_charge_e": -0.14}], "angles_degrees": {"Cl–Ge–N": [102, 109], "N–Ge–N": [103]}, "centre's_charge_e": {"intrinsic": 0.78, "Bader": 1.44}, "centre's_intrinsic_spin_population": 0.49, "dipole_moment_D": 2.89, "highest_filled_level_eV": -5.98, "orbital_gap_eV": 2.82, "zero_point_energy_kJ_per_mol": 433.9, "entropy_at_298_K_J_per_mol_K": 463, "strongest_harmonic_infrared_bands_[cm⁻¹,km/mol]": [[976, 118], [2980, 96], [2990, 131], [2998, 132], [3044, 116]], "atoms_Å": "Ge 0.000 0.000 0.000; Cl -0.968 -1.560 1.245; C 2.125 1.731 0.726; N 1.078 0.872 1.224; C 0.563 1.270 2.510; H 1.811 2.781 0.658; H 2.981 1.688 1.409; H 2.451 1.393 -0.258; H -0.236 0.600 2.823; H 1.366 1.212 3.253; H 0.187 2.301 2.509; C 2.074 -1.819 -0.567; N 1.225 -0.792 -1.134; C 0.761 -1.129 -2.462; H 2.418 -1.522 0.425; H 1.569 -2.790 -0.476; H 2.954 -1.956 -1.206; H 0.216 -2.083 -2.501; H 0.104 -0.347 -2.847; H 1.617 -1.211 -3.141"}}, {"species": "Cl", "name": "chlorine atom", "formula": "Cl", "smiles": "[Cl]", "spin": "doublet", "⟨S²⟩_in_ωB97M-V": 0.752}], "run_times": ["search over shapes, conformers and spins, with the learned potential OrbMol-v2, 2 runs (20 to 21 atoms): 142 to 220 s each on 4 vCPUs (AMD EPYC).", "PBE0-D3(BJ) relaxations and vibrations, in the DFT code, 2 runs (20 to 21 atoms): 356 to 441 s each on 8 vCPUs (AMD EPYC).", "single points in four functionals, with PBE0's charges and bond orders, in the DFT code, 2 runs (20 to 21 atoms): 119 to 207 s each on 8 vCPUs (AMD EPYC).", "PBE0-D3(BJ) relaxations and vibrations, in the DFT code (1 atoms): 5 s on 4 vCPUs (Intel Xeon).", "single points in four functionals, with PBE0's charges and bond orders, in the DFT code (1 atoms): 7 s on 4 vCPUs (Intel Xeon).", "CCSD(T) in a triple-zeta basis, and MP2 in a quadruple-zeta one, in the DFT code (21 atoms): 605 s on 32 vCPUs (AMD EPYC).", "CCSD(T) in a triple-zeta basis, and MP2 in a quadruple-zeta one, in the DFT code (20 atoms): 48 s on one H200.", "CCSD(T) in a triple-zeta basis, and MP2 in a quadruple-zeta one, in the DFT code (1 atoms): 4 s on 4 vCPUs (AMD EPYC).", "PBE0-D3(BJ) single points of the two unrelaxed fragments, in the DFT code (20 atoms): 10 s on 8 vCPUs (AMD EPYC)."]}